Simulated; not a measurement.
{"formula": "TlHgAuS2", "space_group": "P2/c", "property": "Mössbauer parameters", "of": {"nucleus": "197Au"}, "method": {"name": "r²SCAN+rVV10", "program": "dft", "known_error": "Those of linear gold(I) were 11 to 38% too small, and those of square-planar gold(III) up to 1.9 mm/s off, most of all where the measured one is near zero."}, "notes": ["Spin–orbit coupling is left out, which can move the gradients at and beside Tl, Hg and Au. In our tests it moved some heavy elements' by next to nothing, and Bi's in Bi₂Se₃ by over half.", "The line was fitted to shifts from −1.47 to +2.45 mm/s, so one outside that range may be further off.", "The remaining notes are on the crystal's structure and ground state.", "Without spin–orbit coupling, a narrow gap in r²SCAN+rVV10 of a compound of Sb, Te, Hg or Tl can be too wide as well as too narrow.", "With spin–orbit coupling a gap in r²SCAN+rVV10 is usually too narrow, so it needn't be nearer the real one than the gap without."], "caution": "The crystal's structure or ground state is in some doubt; see the notes after the results.", "values": {"sites": {"Au": {"isomer_shift_mm_per_s": null, "quadrupole_splitting_mm_per_s": -5.83, "Vzz_1e21_V_per_m2": -54.8, "asymmetry": 0.12, "Vzz_axis": "towards a neighbouring S"}}}, "structure": {"cell": {"a": 6.13, "b": 5.783, "c": 7.38, "beta": 106.09}, "sites": [["Tl", "2e", 0, 0.3345, 0.25], ["Hg", "2f", 0.5, 0.9605, 0.25], ["Au", "2b", 0.5, 0.5, 0], ["S", "4g", 0.2491, 0.1921, 0.954]], "relaxed_in": "r²SCAN+rVV10", "starting_structure": "a calculated one from the Alexandria database"}, "ground_state": {"method": "r²SCAN+rVV10", "program": "dft", "energy_above_hull_meV_per_atom": 63, "magnetic_order": "none"}, "notes_on_the_results": {"notes": ["The parameters are for atoms at rest. Velocities are for the γ ray of 77.3 keV. The splitting has the sign of eQVzz, for the ground level's tabulated quadrupole moment Q of +547 mb (Stone, IAEA, INDC(NDS)-0833, 2021).", "At Au the isomer shift comes out as +2.90 mm/s.", "By Löwdin's projections in the DFT code, Au's d orbitals hold 9.64 electrons, and dxy + dx²−y² − (dxz + dyz)/2 − dz² is +0.25, with z along the axis of Vzz. These counts move charge from anions to cations, so they compare only between sites with like neighbours, and to about 0.03 electron. A positive imbalance makes Vzz more positive, but uneven p orbitals, which aren't counted, often outweigh it.", "The isomer shift is against a source in Pt, from the density at the nucleus by a straight line that is fitted to the measured shifts of 12 sites. It misses those by nearly a fifth of their range, so the shift isn't given as a value.", "The remaining notes are on the crystal's structure and ground state.", "The crystal's relaxation moved far from the starting structure."]}, "run_times": {"this_property": ["r²SCAN+rVV10 single point with electric field gradients (10 atoms, 160 k-points): 19 s on 4 vCPUs (Intel Xeon).", "r²SCAN+rVV10 single point (10 atoms, 160 k-points): 6 s on 16 vCPUs (AMD EPYC).", "Together these used 2.9 vCPU-minutes."]}}